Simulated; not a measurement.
{"material": "amorphous SiO₂/largely crystalline HfO₂ with an oxide layer of 75% Sn and 25% Tc", "family": "dipole layers between amorphous silica and largely crystalline hafnia", "design": {"dopant": "Tc", "codopant": "Sn", "share": 75}, "added_cations_1e14_per_cm2": {"Sn": 5.44, "Tc": 1.81}, "method": "Learned potentials made this structure. NEP89 quenched the two films, and PET-MAD relaxed them, and then, with every mass set to 25 u, melted the middle of the stack at 5000 K, held it at 3200 K for 4.5 ps, cooled it to 1400 K in 9 ps and then to 100 K, and relaxed it. r²SCAN at 500 eV (PAW, Γ point, dipole correction) then relaxed it for up to 12 steps, towards 0.12 eV/Å. Atoms tagged 0 stayed where the potentials put them, and those tagged 2 moved as one body. The undoped stacks' and crystalline oxides' values were calculated beforehand in the DFT code, with the same PAW files. A threshold shift is the vacuum step of a blank, which is the same stack with a layer of HfO₂, less this stack's. In trials with Tc alone, no chain of bonds joined the silica to the hafnia in 8 of 11 cells. The shift of such a cell is that of two separate faces with the oxide between them, and not of a bonded gate stack.", "check_against_measurements": "This method missed its check: for six elements, differences between mean shifts were 0.32 V off, where 0.25 was allowed and predicting no change gives 0.44. That supports a large change's direction, and not its size. The other quantities are unchecked. No measured shift was compared for Sn. No measured shift was compared for Tc.", "limits": "There is no silicon channel, gate metal or fixed charge, and the layer was put at the interface by hand. The potentials have no explicit long-range electrostatics. PET-MAD's energies favour large dipoles more than r²SCAN's do, so it probably exaggerates differences between layers. The slab's free faces can set its gap. The melt's height is fixed by an assumed volume for each oxide, which the added thickness mostly repeats.", "note": "This is one small glass. Its step scatters from glass to glass by 0.6 to 1.2 V, depending on the layer, so only the mean of many is a prediction. A state's shares are as the DFT code divides it among the atoms, and another division would give other shares.", "zero_of_the_shifts": "The blank only adds HfO₂ to HfO₂, which should shift nothing, yet its vacuum step lies 0.26 ± 0.05 V from that of the stack with no layer, for an unknown cause. So the zero of these shifts is unsure by about that much, and those from the blank were mostly more negative than the measured ones.", "threshold_shift_of_all_cells_V": {"mean": 0.016, "standard_error": 0.079, "cells": 110, "mean_from_the_stack_with_no_layer": 0.303}, "r2SCAN": {"vacuum_step_hafnia_less_silica_eV": -1.44, "slab_gap_eV": 0.892, "highest_filled_state_shares": {"O": 0.96, "Si": 0.02, "Hf": 0.01, "Tc": 0.0, "Sn": 0.02}, "lowest_empty_state_shares": {"O": 0.48, "Si": 0.0, "Hf": 0.03, "Tc": 0.48, "Sn": 0.01}, "threshold_shift_V": -0.4, "largest_force_left_eV_per_angstrom": 0.112, "dopants": {"Sn": {"effective_coordination_number": 4.88, "oxygen_bond_angstrom": 2.028, "share_of_its_oxygens_on_Si": 0.25, "share_of_its_oxygens_on_Hf": 0.79}, "Tc": {"effective_coordination_number": 4.4, "oxygen_bond_angstrom": 1.765, "share_of_its_oxygens_on_Si": 0.11, "share_of_its_oxygens_on_Hf": 0.67}}, "Si_O_Si_bridges": 42, "oxygens_on_one_Si": 12, "O_O_bonds": 0}, "structure_from_the_learned_potentials": {"cell_angstrom": [10.5, 10.5, 30.0], "elements": "O Si O Si O O Si Si O Si O Si O O O O Si O O O O Si Si O O O Si O O O O O Si O O O O Si O O O O Si O O Si Si Si O O O Si O O Si O O O O O O Si Si O O O O O Si Si Si Si O Hf O O Hf O O O Hf Hf O O O Hf O Hf O Hf O O Hf O O O O Hf O O O O O Hf Hf O O Hf Hf O O Hf Hf O Hf O O Hf O O O O O O O O Hf O Hf O Hf O O O O O O Hf O O O Hf Hf Hf Tc O O O O O O O O O Sn Sn O O O O O Sn O O O Tc O Sn O Sn Sn", "tags": "001110000111110001010111100110010101011101101011111100110110000000000011112222222112121111212222121111112121222222222121111222211122121211112111111111111111111111111111111", "positions_angstrom": [[10.264, 2.8, 5.329], [2.263, 7.018, 6.874], [3.429, 10.048, 12.373], [8.467, 1.508, 10.632], [3.698, 5.48, 10.509], [3.798, 2.827, 8.118], [10.419, 5.594, 7.369], [8.931, 3.667, 5.838], [3.517, 6.931, 5.87], [8.328, 7.855, 16.242], [4.29, 1.01, 9.878], [3.916, 2.573, 9.708], [0.776, 2.968, 14.312], [5.425, 9.36, 10.716], [2.628, 7.058, 8.454], [5.298, 7.05, 7.694], [6.586, 6.3, 8.286], [9.68, 0.634, 10.002], [7.691, 7.498, 8.352], [8.807, 6.302, 10.455], [1.378, 5.684, 6.69], [1.869, 10.45, 12.336], [4.221, 8.822, 11.671], [8.841, 2.841, 9.772], [1.203, 9.909, 10.985], [4.754, 1.205, 6.177], [3.985, 2.627, 6.514], [7.008, 0.918, 10.158], [2.707, 10.326, 19.216], [5.816, 10.239, 8.148], [1.142, 0.468, 5.959], [6.974, 7.87, 15.26], [9.658, 3.0, 8.399], [4.729, 7.847, 12.834], [2.437, 2.69, 5.966], [5.956, 2.365, 13.014], [10.167, 6.987, 8.146], [7.403, 5.824, 11.115], [5.027, 3.284, 10.672], [8.447, 1.732, 12.212], [7.506, 3.908, 5.052], [6.777, 2.645, 15.508], [5.668, 0.13, 9.73], [3.308, 9.922, 7.269], [2.208, 4.194, 12.514], [5.055, 7.336, 6.107], [0.18, 9.921, 9.752], [9.061, 7.362, 9.25], [6.36, 5.907, 9.842], [1.757, 1.558, 12.375], [9.664, 8.679, 9.9], [2.38, 4.581, 10.965], [1.452, 8.335, 6.365], [1.031, 9.946, 8.366], [2.726, 6.71, 10.006], [2.47, 3.15, 10.197], [5.306, 8.948, 5.883], [3.132, 8.049, 10.759], [2.007, 3.041, 16.563], [5.923, 6.235, 5.242], [10.247, 4.506, 8.551], [1.723, 9.815, 6.944], [6.281, 4.722, 5.813], [6.855, 5.044, 7.302], [4.933, 3.802, 5.885], [8.547, 2.899, 7.221], [9.44, 5.187, 6.148], [0.447, 2.175, 7.814], [0.943, 2.064, 6.244], [4.836, 10.209, 6.842], [5.88, 3.633, 11.992], [2.071, 2.798, 13.339], [9.288, 0.298, 19.152], [9.342, 1.403, 20.874], [0.652, 6.403, 24.885], [0.647, 8.845, 24.947], [9.402, 2.457, 24.524], [2.398, 6.452, 22.926], [4.148, 6.402, 24.883], [2.399, 1.205, 22.942], [2.398, 7.698, 24.515], [8.921, 4.629, 17.446], [0.96, 0.422, 16.896], [9.398, 9.177, 23.133], [4.142, 10.257, 17.155], [5.901, 2.457, 24.524], [4.124, 0.469, 21.318], [5.876, 6.204, 20.697], [7.193, 0.998, 17.442], [0.82, 3.998, 19.413], [5.896, 6.456, 22.926], [0.723, 5.538, 21.112], [0.651, 5.04, 23.408], [2.399, 3.923, 23.127], [7.65, 8.845, 24.948], [0.649, 3.602, 24.943], [7.615, 2.318, 20.672], [9.399, 7.701, 24.517], [7.569, 5.218, 21.341], [5.462, 5.653, 18.848], [7.8, 10.328, 21.286], [4.525, 2.475, 16.728], [3.373, 2.543, 14.24], [2.714, 6.368, 20.567], [4.149, 10.292, 23.424], [6.045, 9.98, 19.512], [9.402, 6.453, 22.93], [2.198, 1.072, 20.782], [7.65, 10.293, 23.427], [5.901, 3.928, 23.129], [7.65, 1.16, 24.901], [2.4, 2.455, 24.525], [0.649, 10.292, 23.425], [9.403, 3.923, 23.125], [7.652, 5.039, 23.406], [0.652, 1.158, 24.901], [4.147, 8.843, 24.945], [9.218, 6.386, 20.787], [4.15, 1.157, 24.9], [9.658, 8.039, 15.321], [4.131, 5.22, 21.331], [5.161, 5.216, 15.679], [0.609, 0.046, 21.328], [5.9, 9.181, 23.137], [7.653, 3.602, 24.939], [5.9, 1.209, 22.942], [5.898, 7.699, 24.515], [2.166, 2.292, 19.102], [7.434, 1.14, 13.91], [5.353, 2.066, 19.101], [4.149, 5.039, 23.408], [2.398, 9.178, 23.134], [2.482, 4.97, 19.277], [9.4, 1.204, 22.944], [5.221, 4.705, 13.128], [7.647, 6.405, 24.879], [4.333, 7.762, 20.639], [6.093, 1.016, 20.82], [3.154, 7.381, 18.402], [9.619, 4.312, 15.531], [4.148, 3.6, 24.941], [2.64, 1.142, 17.522], [5.72, 6.641, 13.952], [8.08, 9.1, 19.409], [0.919, 4.172, 15.765], [7.341, 7.527, 20.38], [7.01, 3.804, 17.856], [5.914, 0.127, 14.737], [0.514, 4.911, 17.451], [9.077, 0.742, 15.306], [0.456, 2.622, 20.873], [8.352, 9.107, 17.32], [8.31, 6.452, 17.019], [1.13, 9.798, 13.634], [5.393, 9.23, 15.94], [4.284, 9.046, 19.007], [4.358, 7.579, 15.471], [9.418, 4.976, 19.361], [1.79, 5.411, 15.072], [1.392, 5.83, 10.508], [8.15, 9.856, 13.258], [9.798, 9.632, 14.206], [7.299, 4.252, 11.557], [5.705, 8.174, 17.687], [7.083, 6.615, 12.482], [6.147, 2.351, 17.538], [9.717, 8.04, 19.885], [9.558, 0.849, 17.255], [9.714, 2.717, 17.928], [5.053, 3.368, 14.783], [4.6, 6.463, 17.256]]}, "structure_after_r2SCAN": {"cell_angstrom": [10.5, 10.5, 30.0], "elements": "O Si O Si O O Si Si O Si O Si O O O O Si O O O O Si Si O O O Si O O O O O Si O O O O Si O O O O Si O O Si Si Si O O O Si O O Si O O O O O O Si Si O O O O O Si Si Si Si O Hf O O Hf O O O Hf Hf O O O Hf O Hf O Hf O O Hf O O O O Hf O O O O O Hf Hf O O Hf Hf O O Hf Hf O Hf O O Hf O O O O O O O O Hf O Hf O Hf O O O O O O Hf O O O Hf Hf Hf Tc O O O O O O O O O Sn Sn O O O O O Sn O O O Tc O Sn O Sn Sn", "tags": "001110000111110001010111100110010101011101101011111100110110000000000011112222222112121111212222121111112121222222222121111222211122121211112111111111111111111111111111111", "positions_angstrom": [[10.264, 2.8, 5.329], [2.263, 7.018, 6.874], [3.441, 10.0, 12.368], [8.47, 1.472, 10.601], [3.699, 5.445, 10.469], [3.798, 2.827, 8.118], [10.419, 5.594, 7.369], [8.931, 3.667, 5.838], [3.517, 6.931, 5.87], [8.323, 7.733, 16.115], [4.258, 0.967, 9.872], [3.888, 2.528, 9.687], [0.791, 2.912, 14.232], [5.434, 9.339, 10.697], [2.628, 7.058, 8.454], [5.298, 7.05, 7.694], [6.586, 6.3, 8.286], [9.658, 0.583, 9.961], [7.691, 7.498, 8.352], [8.818, 6.247, 10.424], [1.378, 5.684, 6.69], [1.879, 10.383, 12.294], [4.237, 8.784, 11.647], [8.86, 2.814, 9.774], [1.207, 9.847, 10.953], [4.754, 1.205, 6.177], [3.985, 2.627, 6.514], [6.985, 0.923, 10.163], [2.72, 10.206, 19.054], [5.816, 10.239, 8.148], [1.142, 0.468, 5.959], [6.966, 7.746, 15.151], [9.658, 3.0, 8.399], [4.77, 7.794, 12.78], [2.437, 2.69, 5.966], [5.958, 2.264, 12.918], [10.167, 6.987, 8.146], [7.424, 5.749, 11.078], [5.019, 3.247, 10.606], [8.483, 1.672, 12.186], [7.506, 3.908, 5.052], [6.778, 2.507, 15.397], [5.656, 0.119, 9.722], [3.308, 9.922, 7.269], [2.244, 4.136, 12.475], [5.055, 7.336, 6.107], [0.171, 9.881, 9.733], [9.057, 7.339, 9.245], [6.358, 5.885, 9.836], [1.744, 1.49, 12.298], [9.667, 8.637, 9.923], [2.38, 4.552, 10.928], [1.452, 8.335, 6.365], [1.031, 9.946, 8.366], [2.725, 6.683, 9.994], [2.446, 3.116, 10.172], [5.306, 8.948, 5.883], [3.134, 8.012, 10.76], [2.052, 2.992, 16.454], [5.923, 6.235, 5.242], [10.247, 4.506, 8.551], [1.723, 9.815, 6.944], [6.281, 4.722, 5.813], [6.855, 5.044, 7.302], [4.933, 3.802, 5.885], [8.547, 2.899, 7.221], [9.44, 5.187, 6.148], [0.447, 2.175, 7.814], [0.943, 2.064, 6.244], [4.836, 10.209, 6.842], [5.897, 3.548, 11.907], [2.08, 2.724, 13.254], [9.329, 0.182, 18.989], [9.369, 1.273, 20.727], [0.674, 6.264, 24.719], [0.669, 8.705, 24.781], [9.424, 2.318, 24.358], [2.42, 6.313, 22.76], [4.17, 6.262, 24.718], [2.421, 1.065, 22.776], [2.42, 7.559, 24.35], [8.929, 4.522, 17.296], [0.988, 0.314, 16.736], [9.421, 9.038, 22.968], [4.145, 10.137, 17.009], [5.923, 2.317, 24.358], [4.147, 0.318, 21.142], [5.911, 6.054, 20.552], [7.215, 0.896, 17.33], [0.849, 3.878, 19.267], [5.918, 6.317, 22.76], [0.752, 5.393, 20.932], [0.673, 4.9, 23.242], [2.421, 3.783, 22.961], [7.672, 8.706, 24.783], [0.672, 3.462, 24.777], [7.63, 2.164, 20.478], [9.421, 7.561, 24.351], [7.596, 5.075, 21.172], [5.473, 5.504, 18.699], [7.831, 10.185, 21.111], [4.552, 2.349, 16.582], [3.373, 2.416, 14.156], [2.749, 6.227, 20.398], [4.171, 10.152, 23.259], [6.064, 9.864, 19.336], [9.424, 6.313, 22.764], [2.213, 0.932, 20.623], [7.673, 10.153, 23.261], [5.923, 3.788, 22.963], [7.673, 1.02, 24.736], [2.422, 2.315, 24.359], [0.671, 10.152, 23.259], [9.425, 3.783, 22.959], [7.675, 4.9, 23.24], [0.675, 1.018, 24.735], [4.17, 8.704, 24.779], [9.239, 6.251, 20.624], [4.173, 1.018, 24.734], [9.649, 7.896, 15.182], [4.16, 5.078, 21.163], [5.184, 5.081, 15.569], [0.63, -0.094, 21.152], [5.923, 9.042, 22.971], [7.675, 3.462, 24.773], [5.922, 1.069, 22.776], [5.921, 7.56, 24.35], [2.186, 2.161, 18.945], [7.436, 1.002, 13.803], [5.342, 1.939, 18.954], [4.171, 4.899, 23.242], [2.42, 9.038, 22.968], [2.518, 4.829, 19.098], [9.422, 1.064, 22.778], [5.219, 4.604, 13.036], [7.67, 6.265, 24.714], [4.364, 7.631, 20.501], [6.12, 0.866, 20.674], [3.155, 7.248, 18.296], [9.665, 4.34, 15.383], [4.171, 3.461, 24.775], [2.663, 1.031, 17.364], [5.713, 6.524, 13.866], [8.12, 8.962, 19.268], [0.952, 4.119, 15.666], [7.364, 7.384, 20.208], [7.036, 3.67, 17.73], [5.912, -0.029, 14.595], [0.531, 4.856, 17.334], [9.071, 0.588, 15.182], [0.471, 2.491, 20.708], [8.358, 8.992, 17.178], [8.294, 6.341, 16.91], [1.133, 9.731, 13.587], [5.372, 9.09, 15.808], [4.291, 8.918, 18.885], [4.333, 7.437, 15.364], [9.429, 4.836, 19.202], [1.883, 5.327, 14.988], [1.393, 5.81, 10.509], [8.167, 9.725, 13.1], [9.793, 9.481, 14.067], [7.313, 4.167, 11.484], [5.689, 8.042, 17.554], [7.119, 6.504, 12.466], [6.154, 2.228, 17.429], [9.746, 7.911, 19.72], [9.594, 0.723, 17.105], [9.758, 2.613, 17.689], [5.064, 3.246, 14.655], [4.585, 6.33, 17.142]]}, "run_times": ["melt and quench of 2 cells with the learned potential PET-MAD, 64 runs (171 atoms): 4,347 to 7,940 s each on 4 vCPUs (AMD EPYC).", "r²SCAN relaxation, 126 runs (171 atoms): 133 to 1,594 s each on 16 vCPUs (AMD EPYC, Intel Xeon).", "HSE06 single point, 4 runs (171 atoms): 742 to 1,314 s each on 16 vCPUs (AMD EPYC)."]}